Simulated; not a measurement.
{"formula": "BiMgO3", "space_group": "R3", "property": "Bader charges", "method": {"name": "r²SCAN, with Bader's analysis of the density", "program": "our DFT code", "known_error": "In our tests on over 100 crystals, our DFT code's and VASP's mean charges of an element differed by 0.01 e in the median, and by about 0.3 e at most, in perchlorates, where our DFT code's match a calculation with all the electrons."}, "notes": ["Sites are numbered by element in the order of the structure's list, and are given only where an element's atoms differ by 0.05 e or more.", "A Bader charge is not an oxidation state: in a salt it's usually smaller, and in an alloy it also counts how the atoms share the space.", "Our own script averages the atoms' charges, and gives any maximum of the density on a bond between two like atoms of a non-metal or metalloid to those atoms.", "The values leave out spin–orbit coupling.", "The remaining notes are on the crystal's structure and ground state.", "The gap in r²SCAN is typically 20 to 30% too narrow, by our tests."], "values": {"mean_charges_e": {"Bi": 2.23, "Mg": 1.76, "O": -1.33}, "charges_of_unlike_sites_e": {"Bi1": 1.93, "Bi2": 2.54}, "mean_basin_volumes_Å3": {"Bi": 15.1, "Mg": 5.0, "O": 14.3}}, "structure": {"cell": {"a": 5.542, "c": 14.216}, "sites": [["Bi", "3a", 0, 0, 0], ["Bi", "3a", 0, 0, 0.2738], ["Mg", "3a", 0, 0, 0.4829], ["Mg", "3a", 0, 0, 0.7745], ["O", "9b", 0.017, 0.313, 0.8731], ["O", "9b", 0.0289, 0.6151, 0.0435]], "relaxed_in": "r²SCAN", "starting_structure": "a calculated one from the Alexandria database"}, "ground_state": {"method": "r²SCAN", "program": "our DFT code", "energy_above_hull_meV_per_atom": 76, "magnetic_order": "none"}, "run_times": {"this_property": ["Our DFT code, r²SCAN single point with Bader charges (10 atoms, 7×7×7 k-mesh): 31 s on 4 vCPUs (Intel Xeon)."]}}